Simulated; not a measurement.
{"formula": "TbYH2I4", "space_group": "P-6m2", "property": "relaxed structure and formation energy", "method": {"name": "r²SCAN+rVV10", "program": "our DFT code", "known_error": "On layered crystals in our tests, it missed measured formation enthalpies by 0.08 eV per atom and volumes by 1.9% on average. Its competing phases and elements may have used any of our builds. Put on one zero, their energies agreed within 0.13 meV per atom in nine of ten, but about one magnetic run in fifty ended in another state."}, "notes": ["A learned potential took the relaxation's first steps, and DFT finished it. No distortion of lower symmetry was looked for, except any that an order of spins or orbitals brings, so the crystal may be unstable against one.", "The values with spin–orbit coupling rest on a further run, with no atom moved. All the others leave it out. In our tests on six compounds, our DFT code and VASP differed by 0.01 eV per atom on average in the coupling's effect on the formation energy.", "The hull is built from a list of measured and predicted phases of these elements, in the same method. Most of those were relaxed by a learned potential and then loosely by DFT, which in a few left the potential's cell as it was.", "The formation energy leaves out zero-point energy, which matters with so much hydrogen.", "A label such as H1 counts that element's sites, in the structure's order.", "Our list of phases has no other structure of this formula, so none was compared.", "Tb is calculated as trivalent, with its 4f electrons held in the core, so their moment and levels are left out. Its PAW file is pslibrary's, regenerated with an added f projector that was set by agreement with VASP.", "Holding 4f in the core leaves false steps in formation energy from one lanthanide to the next. The energy above the hull mostly cancels these steps. A frozen 4f shell overstates the lanthanides' contraction. In our r²SCAN tests against measured cells, insulators' volumes were typically 2% too large with Pr or Nd and 1 to 2% too small with Dy to Tm, against 0.5% too large with Y, La or Lu.", "The gap in r²SCAN+rVV10 is usually too narrow, but the 4f levels that are left out, above all Pr's and Tb's, can really lie inside a wide gap, and make the real one narrower still.", "With spin–orbit coupling a gap in r²SCAN+rVV10 is usually too narrow, so it needn't be nearer the real one than the gap without.", "Its values with spin–orbit coupling are our DFT code's without it, plus the changes that VASP finds in r²SCAN, since our DFT code can't add it with our PAW files that hold 4f electrons in the core."], "values": {"formation_energy_eV_per_atom": -1.404, "energy_above_hull_meV_per_atom": 0, "band_gap_eV": 3.16, "gap_is_direct": false, "least_direct_gap_eV": 3.44, "density_g_per_cm3": 5.92, "volume_Å3_per_atom": 26.58, "magnetic_order_without_4f_moments": "none", "formation_energy_with_spin_orbit_eV_per_atom": -1.388, "band_gap_with_spin_orbit_eV": 3.01, "least_direct_gap_with_spin_orbit_eV": 3.31, "dimensions_of_bonding": 2, "is_polar": false, "nearest_neighbours_Å": {"Tb–H": 2.3, "Y–H": 2.3, "Tb–I": 3.12, "Y–I": 3.12}, "neighbours": {"Tb": "3 H at 2.30 Å and 6 I at 3.12 Å [TbH₃I₆ tricapped trigonal prism]", "Y": "3 H at 2.30 Å and 6 I at 3.12 Å", "H1": "3 Tb at 2.30 Å", "H2": "3 Y at 2.30 Å", "I1": "3 Y at 3.12 Å", "I2": "3 Tb at 3.12 Å"}, "shortest_distances_of_other_pairs_Å": {"Tb–Tb": 3.99, "Y–Y": 3.99}, "lowest_mixture_of_other_formulas": [{"formula": "TbHI2", "space_group": "R3m", "share_of_atoms": 0.5, "formation_energy_eV_per_atom": -1.415, "structure_is_from": "OQMD"}, {"formula": "YHI2", "space_group": "P6_3/mmc", "share_of_atoms": 0.5, "formation_energy_eV_per_atom": -1.394, "structure_is_from": "OQMD"}], "energy_above_that_mixture_meV_per_atom": 0}, "structure": {"cell": {"a": 3.987, "c": 15.448}, "sites": [["Tb", "1a", 0, 0, 0], ["Y", "1b", 0, 0, 0.5], ["H", "1c", "1/3", "2/3", 0], ["H", "1f", "2/3", "1/3", 0.5], ["I", "2h", "1/3", "2/3", 0.3633], ["I", "2i", "2/3", "1/3", 0.1368]], "relaxed_in": "r²SCAN+rVV10", "before_relaxation": {"source": "a calculated one from the Open Quantum Materials Database", "space_group": "P-6m2", "cell": {"a": 4.007, "c": 16.619}, "sites": [["Tb", "1a", 0, 0, 0], ["Y", "1b", 0, 0, 0.5], ["H", "1c", "1/3", "2/3", 0], ["H", "1f", "2/3", "1/3", 0.5], ["I", "2h", "1/3", "2/3", 0.3728], ["I", "2i", "2/3", "1/3", 0.1274]]}}, "notes_on_the_results": {"notes": ["Through its 3 H and 6 I, Tb shares faces with 6 Tb. Through its 3 H and 6 I, Y shares faces with 6 Y.", "The strongest bonds, judged by their lengths, form layers, and the shortest contact between those is I–I at 4.19 Å.", "The formation energy is relative to hcp Tb (taken without spin, though weak 5d moments would lower that metal by about 20 meV per atom in r²SCAN with 4f frozen), hcp Y (ferromagnetic in r²SCAN+rVV10, unlike the real metal; the moments lower that metal by about 40 meV per Y atom), H₂ molecules and solid I₂.", "No moments survive from a start with parallel spins.", "The band gap is indirect, from a point near k = (0.03, 0.01, 0) to a point near k = (0.2, 0, 0). At their nearest, the two edges' k-points lie 0.30 Å⁻¹ apart. The least direct gap lies at a point near k = (0.12, 0, 0). Here k is in the reciprocal axes of the conventional cell.", "In VASP's r²SCAN, the gap with spin–orbit coupling is 3.04 eV, against 3.19 eV without it. Its band edges weren't searched for again with spin–orbit coupling, so its gap with that may be too wide."]}, "run_times": {"relaxation_and_ground_state": ["The learned potential PET-OMat, first guess at the structure, which DFT may not use (8 atoms): 7 s on 4 vCPUs (AMD EPYC).", "Our DFT code, r²SCAN+rVV10 single point (8 atoms, 72 k-points, spin-polarised): 26 s on 4 vCPUs (Intel Xeon).", "Our DFT code, r²SCAN+rVV10 relaxation, 2 runs (8 atoms, 72 k-points): 14 s (2 steps) and 20 s (6 steps) on 4 vCPUs (Intel Xeon).", "Our DFT code, r²SCAN+rVV10 relaxation (8 atoms, 300 k-points, 4 steps): 11 s on 16 vCPUs (Intel Xeon).", "Our DFT code, r²SCAN+rVV10 single point with band energies, 3 runs (8 atoms, 72 k-points): from 12 s (bands at 14 k-points) to 19 s (bands at 57 k-points) on 4 vCPUs (Intel Xeon), summing to 46 s."]}}